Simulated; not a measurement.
{"formula": "Sc8Au2C3N3", "space_group": "P-3m1", "property": "plasma frequency and Fermi velocity", "method": {"name": "r²SCAN", "program": "The DFT code and BoltzTraP2 26.3.1", "known_error": "In our tests on 28 metals, its plasma frequencies missed the measured ones by 13% in the median and were mostly too high, most of all in the magnets Fe and FeSn, at 1.7 and 2.6 times the measured."}, "notes": ["BoltzTraP2 interpolated the bands from 305 irreducible k-points. The sums over the Fermi surface are at 300 K, without spin–orbit coupling. The plasma frequency is Drude's, unscreened. All electrons are taken to have one mean free path λ, which isn't calculated. Correlations that make electrons heavier are left out."], "values": {"plasma_frequency_eV": 2.71, "rms_fermi_velocity_1e5_m_per_s": 2.96, "resistivity_times_mean_free_path_1e-16_ohm_m2": 23.0, "lowest_plasma_frequency_eV": 0.54, "highest_plasma_frequency_eV": 3.29, "resistivity_times_mean_free_path_along_best_axis_1e-16_ohm_m2": 15.7, "resistivity_times_mean_free_path_along_worst_axis_1e-16_ohm_m2": 323}, "structure": {"cell": {"a": 3.285, "c": 24.284}, "sites": [["Sc", "2c", 0, 0, 0.161], ["Sc", "2c", 0, 0, 0.3466], ["Sc", "2d", "1/3", "2/3", 0.0553], ["Sc", "2d", "1/3", "2/3", 0.449], ["Au", "2d", "1/3", "2/3", 0.2584], ["C", "1a", 0, 0, 0], ["C", "2d", "1/3", "2/3", 0.8825], ["N", "1b", 0, 0, 0.5], ["N", "2d", "1/3", "2/3", 0.6082]], "relaxed_in": "r²SCAN", "starting_structure": "a calculated one from the Open Quantum Materials Database"}, "ground_state": {"method": "r²SCAN", "program": "dft", "energy_above_hull_meV_per_atom": 114, "magnetic_order": "none"}, "notes_on_the_results": {"notes": ["The plasma frequency is 3.29 eV in the ab plane and 0.54 along c, with a root mean square of 2.71. On their own k-mesh, these sums have 0.46 states per eV and atom at the Fermi level.", "The resistivity times λ is 15.7 × 10⁻¹⁶ Ω m² in the ab plane and 323 along c, with a harmonic mean of 23.0."]}, "run_times": {"this_property": ["r²SCAN single point with band energies, 5 runs (16 atoms, 288 k-points): from 5 s (bands at 48 k-points) to 27 s (bands at 320 k-points) on 16 vCPUs, summing to 75 s.", "BoltzTraP2, band interpolation and Boltzmann transport, 3 runs (16 atoms): from 4 s (7 bands, 48 irreducible k-points) to 10 s (8 bands, 305 irreducible k-points) on 4 vCPUs (AMD EPYC), summing to 21 s.", "Together these used 21 vCPU-minutes."]}}